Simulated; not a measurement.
{"formula": "U2O2Cl5", "space_group": "Cmmm", "property": "Bader charges", "method": {"name": "r²SCAN+U (U = 1 eV on uranium), with Bader's analysis of the density", "program": "our DFT code", "known_error": "In our tests on over 100 crystals, our DFT code's and VASP's mean charges of an element differed by 0.01 e in the median, and by about 0.3 e at most, in perchlorates, where our DFT code's match a calculation with all the electrons."}, "notes": ["A Bader charge is not an oxidation state: in a salt it's usually smaller, and in an alloy it also counts how the atoms share the space.", "Our own script averages the atoms' charges, and gives any maximum of the density on a bond between two like atoms of a non-metal or metalloid to those atoms.", "The values leave out spin–orbit coupling.", "The remaining notes are on the crystal's structure and ground state.", "A real form can lie above another if it is made at high pressure or temperature. DFT can also misrank two forms, as r²SCAN puts rutile above anatase, and hcp Co above bcc.", "The ground state's moments on uranium are the spins alone, without the orbital moments that spin–orbit coupling brings. The real moments on uranium, and their order, may be quite different, or they may vanish.", "In our tests on UO₂, CeO₂ and CeF₃, the gap in r²SCAN+U was about 1 to 3 eV too narrow (against the measured gaps in Chen and Kaltsoyannis, J. Phys. Chem. C 126, 11426, 2022; Lukens et al., Chemical Science, 2023; and Itoh et al., Journal of Luminescence, 2009).", "r²SCAN+U can choose the wrong magnetic order, or give one to a crystal that really has none."], "caution": "The crystal's structure or ground state is in some doubt; see the notes after the results.", "values": {"mean_charges_e": {"U": 2.67, "O": -1.1, "Cl": -0.63}, "mean_basin_volumes_Å3": {"U": 17.2, "O": 16.9, "Cl": 30.8}}, "structure": {"cell": {"a": 8.469, "b": 13.901, "c": 4.114}, "sites": [["U", "4i", 0, 0.1991, 0], ["O", "4j", 0, 0.1993, 0.5], ["Cl", "2a", 0, 0, 0], ["Cl", "8p", 0.1892, 0.3602, 0]], "relaxed_in": "r²SCAN+U (U = 1 eV on uranium)", "starting_structure": "a calculated one from the Materials Project"}, "ground_state": {"method": "r²SCAN+U", "program": "our DFT code", "energy_above_hull_meV_per_atom": 28, "magnetic_order": "antiferromagnetic"}, "notes_on_the_results": {"notes": ["The basins leave out 8% of the cell, where the density is under 0.001 electrons per bohr³.", "The remaining notes are on the crystal's structure and ground state.", "The crystal lies 28 meV per atom above another structure of this formula, one from our own calculations in space group C2/m.", "An order of the f orbitals shifts atoms by up to 0.04 Å, which is averaged out in the structure that is given."]}, "run_times": {"this_property": ["Our DFT code, r²SCAN+U single point with Bader charges (18 atoms, 192 k-points, spin-polarised): 2.0 min on 16 vCPUs (AMD EPYC)."]}}